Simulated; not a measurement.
{"formula": "Bi2O2Se", "space_group": "C2/c", "property": "Raman spectrum", "method": {"name": "harmonic modes at Γ, from force constants by displacements in r²SCAN+rVV10, and Born charges and Raman tensors by perturbation theory in r²SCAN, with Placzek's formula for a powder's areas at 532 nm and 300 K, off resonance", "program": "The DFT code, with our own scripts for the modes, their symmetries and their areas", "known_error": "In our tests on 40 insulators, half of 110 measured Raman lines were met within 1.4%, and nine in ten within 7%; the line of largest area was the one that is measured strongest in 8 of 10 crystals (whose spectra we took from memory), and no efficiency was set against a measured one."}, "notes": ["Strongest means of largest area. Widths aren't calculated, and a narrow line may stand taller.", "Only a few kinds of bond are examined in naming a mode's motion, so it may also stretch others.", "The vibrations are calculated without spin–orbit coupling, which can shift them with such heavy atoms.", "The remaining notes are on the crystal's structure and ground state.", "Without spin–orbit coupling, the gap in r²SCAN+rVV10 of a compound of Pb, Bi or Po can be far wider than the real one, as it is in PbTe and Bi₂Te₃.", "With spin–orbit coupling a gap in r²SCAN+rVV10 is usually too narrow, so it needn't be nearer the real one than the gap without."], "caution": "Some of these results are doubtful; see the notes after them.", "values": {"lines_allowed_by_symmetry": 15, "strongest_line_cm-1": 79, "strongest_line_percent_of_area": 28, "strongest_line_efficiency_1e-9_per_cm_per_sr": 11000, "total_efficiency_1e-9_per_cm_per_sr": 40000, "lines": [{"frequency_cm-1": 52, "symmetry": "Bg", "area_percent_of_strongest": 76, "kinetic_energy_and_motion": "Bi 80%, Se 18%"}, {"frequency_cm-1": 72, "symmetry": "Bg", "area_percent_of_strongest": 7, "kinetic_energy_and_motion": "Bi 87%"}, {"frequency_cm-1": 75, "symmetry": "Ag", "area_percent_of_strongest": 57, "kinetic_energy_and_motion": "Bi 90%"}, {"frequency_cm-1": 79, "symmetry": "Ag", "area_percent_of_strongest": 100, "kinetic_energy_and_motion": "Bi 99%"}, {"frequency_cm-1": 84, "symmetry": "Bg", "area_percent_of_strongest": 37, "kinetic_energy_and_motion": "Se 58%, O 27%, Bi 15%"}, {"frequency_cm-1": 95, "symmetry": "Bg", "area_percent_of_strongest": 2, "kinetic_energy_and_motion": "Se 59%, Bi 26%, O 16%"}, {"frequency_cm-1": 122, "symmetry": "Ag", "area_percent_of_strongest": 23, "kinetic_energy_and_motion": "Se 67%, Bi 32%"}, {"frequency_cm-1": 148, "symmetry": "Ag", "area_percent_of_strongest": 11, "kinetic_energy_and_motion": "Bi 78%, Se 22%"}, {"frequency_cm-1": 164, "symmetry": "Bg", "area_percent_of_strongest": 2, "kinetic_energy_and_motion": "Bi 74%, Se 24%"}, {"frequency_cm-1": 194, "symmetry": "Bg", "area_percent_of_strongest": "<1", "kinetic_energy_and_motion": "O 49%, Se 35%, Bi 16%"}, {"frequency_cm-1": 275, "symmetry": "Ag", "area_percent_of_strongest": 1, "kinetic_energy_and_motion": "O 99%"}, {"frequency_cm-1": 375, "symmetry": "Bg", "area_percent_of_strongest": "<1", "kinetic_energy_and_motion": "O 99%; stretches Bi–O"}, {"frequency_cm-1": 396, "symmetry": "Ag", "area_percent_of_strongest": 13, "kinetic_energy_and_motion": "O 100%; stretches Bi–O"}, {"frequency_cm-1": 418, "symmetry": "Ag", "area_percent_of_strongest": 24, "kinetic_energy_and_motion": "O 99%; stretches Bi–O"}, {"frequency_cm-1": 469, "symmetry": "Bg", "area_percent_of_strongest": 2, "kinetic_energy_and_motion": "O 98%; stretches Bi–O"}], "optical_modes_by_where_symmetry_allows_them": {"Raman": "7Ag + 8Bg", "infrared": "6Au + 6Bu"}, "mean_electronic_permittivity": 10.2}, "measured": ["Measured on Bi2O2Se (I4/mmm): electronic permittivity 13.3 (single crystal, in the basal plane, infrared reflectivity fit)."], "structure": {"cell": {"a": 9.985, "b": 6.789, "c": 6.963, "beta": 123.51}, "sites": [["Bi", "8f", 0.1355, 0.1845, 0.1679], ["O", "8f", 0.1146, 0.0965, 0.4808], ["Se", "4e", 0, 0.576, 0.25]], "relaxed_in": "r²SCAN+rVV10", "starting_structure": "a calculated one from the Alexandria database"}, "ground_state": {"method": "r²SCAN+rVV10", "program": "dft", "energy_above_hull_meV_per_atom": 127, "magnetic_order": "none"}, "notes_on_the_results": {"notes": ["The line at 52 cm⁻¹ is 76% as strong as the strongest, so the calculation's error could make them change places.", "In the vibration at 79 cm⁻¹, with the largest move of an atom taken as 0.1 Å, the first-order changes of length include −0.07 to +0.08 Å for Bi–O (2.19 to 2.38 Å long, and changing most at 2.38) and −0.09 to +0.06 Å for Bi–Se (2.93 to 3.44 Å long, and changing most at 2.93).", "With a least direct gap of only 1.54 eV in r²SCAN+rVV10, the Raman strengths are rough, and in our test a gap of 1.2 eV gave ZnO the wrong strongest line. They grow fast as a gap narrows, so any error in the gap shows in them, and a laser of 2.33 eV that is near the real gap, or above it, gives other strengths, by resonance.", "A separate calculation of its harmonic spectrum, by frozen waves, found no imaginary mode at its own wavevectors.", "The remaining notes are on the crystal's structure and ground state.", "The crystal lies 127 meV per atom above another structure of this formula, one from the Materials Project in space group I4/mmm."]}, "run_times": {"this_property": ["r²SCAN+rVV10 finite-difference Γ-point phonons with their ground state (10 atoms, 80 k-points): 50 s on 16 vCPUs (AMD EPYC).", "r²SCAN DFPT permittivity and Born charges with their ground state (10 atoms, 80 k-points, further k-points of its own for the field's response): 47 s on 16 vCPUs (AMD EPYC).", "r²SCAN DFPT Raman tensors and χ⁽²⁾ with their ground state (10 atoms, 4×4×4 k-mesh, 294-point k-mesh for the density and further k-points of its own for the field's response): 2.6 min on 16 vCPUs (AMD EPYC).", "Together these used 68 vCPU-minutes."]}}